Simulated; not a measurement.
{"material": "amorphous SiO₂/largely crystalline HfO₂ with an oxide layer of 75% V and 25% Sr", "family": "dipole layers between amorphous silica and largely crystalline hafnia", "design": {"dopant": "V", "codopant": "Sr", "share": 25}, "added_cations_1e14_per_cm2": {"Sr": 1.81, "V": 5.44}, "method": "Learned potentials made this structure. NEP89 quenched the two films, and PET-MAD relaxed them, and then, with every mass set to 25 u, melted the middle of the stack at 5000 K, held it at 3200 K for 4.5 ps, cooled it to 1400 K in 9 ps and then to 100 K, and relaxed it. r²SCAN at 500 eV (PAW, Γ point, dipole correction) then relaxed it for up to 12 steps, towards 0.12 eV/Å. Atoms tagged 0 stayed where the potentials put them, and those tagged 2 moved as one body. The undoped stacks' and crystalline oxides' values were calculated beforehand in the DFT code, with the same PAW files. A threshold shift is the vacuum step of a blank, which is the same stack with a layer of HfO₂, less this stack's.", "check_against_measurements": "This method missed its check: for six elements, differences between mean shifts were 0.32 V off, where 0.25 was allowed and predicting no change gives 0.44. That supports a large change's direction, and not its size. The other quantities are unchecked. Measured with Sr alone, in other stacks: the most negative of five caps of unknown dose (Kirsch et al., Applied Physics Letters, 2008), whose shifts were 0.25 to 0.6 V in size (Sivasubramani et al., VLSI Symposium 2007). No measured shift was compared for V.", "limits": "There is no silicon channel, gate metal or fixed charge, and the layer was put at the interface by hand. The potentials have no explicit long-range electrostatics. PET-MAD's energies favour large dipoles more than r²SCAN's do, so it probably exaggerates differences between layers. The slab's free faces can set its gap. The melt's height is fixed by an assumed volume for each oxide, which the added thickness mostly repeats.", "note": "This is one small glass. Its step scatters from glass to glass by 0.6 to 1.2 V, depending on the layer, so only the mean of many is a prediction. A state's shares are as the DFT code divides it among the atoms, and another division would give other shares.", "zero_of_the_shifts": "The blank only adds HfO₂ to HfO₂, which should shift nothing, yet its vacuum step lies 0.26 ± 0.05 V from that of the stack with no layer, for an unknown cause. So the zero of these shifts is unsure by about that much, and those from the blank were mostly more negative than the measured ones.", "threshold_shift_of_all_cells_V": {"mean": -0.378, "standard_error": 0.071, "cells": 126, "mean_from_the_stack_with_no_layer": -0.111}, "r2SCAN": {"vacuum_step_hafnia_less_silica_eV": -1.181, "slab_gap_eV": 2.33, "highest_filled_state_shares": {"Si": 0.0, "O": 0.91, "Hf": 0.03, "V": 0.05, "Sr": 0.0}, "lowest_empty_state_shares": {"Si": 0.0, "O": 0.24, "Hf": 0.02, "V": 0.73, "Sr": 0.0}, "threshold_shift_V": -0.237, "largest_force_left_eV_per_angstrom": 0.076, "dopants": {"Sr": {"effective_coordination_number": 6.39, "oxygen_bond_angstrom": 2.63, "share_of_its_oxygens_on_Si": 0.14, "share_of_its_oxygens_on_Hf": 0.57}, "V": {"effective_coordination_number": 3.72, "oxygen_bond_angstrom": 1.702, "share_of_its_oxygens_on_Si": 0.35, "share_of_its_oxygens_on_Hf": 0.35}}, "Si_O_Si_bridges": 42, "oxygens_on_one_Si": 12, "O_O_bonds": 0}, "structure_from_the_learned_potentials": {"cell_angstrom": [10.5, 10.5, 30.0], "elements": "Si O O Si Si Si Si O O Si Si O Si O O O O O O Si O O Si O O O O Si O Si O Si O O O O O O Si O O O Si O Si O Si Si O Si O Si Si O O Si O O O O O O O Si O Si O O O O O O O O O Hf Hf Hf O O O Hf O Hf O Hf O Hf Hf Hf O O O Hf O O Hf Hf O O Hf Hf O O O Hf O O Hf O O Hf O O O O O Hf Hf O O Hf O O Hf O O Hf Hf O O O O O O O O O O O Hf O O O O O O O V V O V Sr O O O Sr O O V O V O O V O O O O", "tags": "0001100000110101011101100110010111110111010011111000110111100100101010101212122222122221221121121121212111221112112121221122122221112112112111221111111111111111111111111", "positions_angstrom": [[0.76, 0.581, 5.991], [4.452, 4.374, 8.157], [8.65, 3.185, 6.88], [0.676, 4.398, 12.956], [9.318, 4.025, 10.659], [4.683, 7.5, 6.691], [5.706, 1.906, 6.084], [0.191, 9.733, 6.698], [2.17, 0.05, 5.339], [8.631, 1.666, 6.291], [5.986, 8.572, 9.999], [4.561, 7.876, 10.462], [9.533, 9.768, 7.841], [2.306, 4.327, 12.988], [4.379, 6.017, 6.078], [6.758, 6.183, 14.317], [1.183, 1.844, 6.917], [10.275, 9.781, 9.287], [8.72, 5.423, 11.232], [7.13, 2.519, 12.078], [5.341, 3.475, 5.819], [5.685, 9.899, 9.092], [7.572, 7.58, 14.199], [3.704, 10.429, 7.594], [3.813, 7.754, 8.047], [2.429, 2.144, 15.041], [3.139, 6.512, 14.284], [9.352, 4.511, 7.484], [2.787, 3.875, 6.18], [6.512, 4.572, 14.315], [4.206, 8.718, 5.7], [4.286, 6.979, 17.305], [8.951, 9.98, 12.516], [5.357, 8.152, 16.975], [7.296, 3.692, 13.19], [7.021, 1.019, 12.721], [7.197, 1.58, 5.541], [6.756, 9.207, 11.27], [3.232, 4.357, 9.275], [8.57, 7.367, 12.949], [8.646, 0.603, 7.534], [0.231, 3.875, 14.401], [1.56, 3.396, 7.128], [2.054, 3.38, 8.673], [3.302, 7.432, 9.519], [2.817, 7.49, 16.994], [9.542, 6.616, 11.942], [4.197, 2.318, 11.128], [1.961, 8.293, 9.712], [7.62, 7.162, 7.839], [9.89, 1.242, 5.298], [4.726, 0.668, 8.624], [7.319, 9.928, 12.592], [3.582, 3.734, 10.697], [8.622, 8.436, 7.836], [0.578, 8.822, 10.313], [6.924, 7.361, 9.345], [3.988, 1.306, 9.876], [0.156, 3.718, 11.56], [9.582, 4.357, 9.08], [0.354, 4.46, 6.849], [10.126, 7.607, 10.807], [4.675, 0.869, 5.364], [4.265, 4.461, 6.533], [8.31, 2.785, 10.974], [3.661, 10.243, 5.969], [2.831, 5.886, 9.614], [8.454, 5.859, 7.255], [6.805, 8.982, 13.821], [5.608, 1.663, 7.701], [5.752, 2.656, 11.278], [6.298, 7.531, 6.952], [1.864, 7.166, 19.645], [6.523, 1.635, 24.7], [7.481, 8.87, 20.489], [5.085, 1.634, 23.174], [6.222, 8.716, 18.758], [10.341, 5.129, 23.17], [6.198, 10.382, 22.887], [8.968, 5.128, 24.638], [3.672, 6.889, 22.694], [10.335, 1.633, 23.171], [8.85, 5.443, 16.365], [5.083, 8.635, 23.18], [3.67, 10.387, 22.691], [7.671, 10.382, 24.272], [8.93, 3.373, 22.686], [3.495, 6.754, 20.661], [7.673, 6.881, 24.272], [7.674, 3.378, 24.27], [2.064, 9.984, 19.344], [9.072, 0.043, 15.597], [3.712, 8.639, 24.652], [0.823, 5.225, 19.304], [7.563, 5.088, 20.855], [8.923, 6.883, 22.687], [3.753, 0.016, 20.506], [8.61, 0.053, 20.638], [1.271, 8.634, 24.699], [10.073, 5.209, 21.014], [2.421, 6.883, 24.276], [8.788, 3.357, 20.519], [6.206, 3.382, 22.878], [10.108, 1.599, 21.106], [9.93, 10.452, 19.122], [3.681, 3.339, 20.508], [0.957, 3.381, 22.879], [6.529, 5.13, 24.7], [0.82, 1.442, 19.264], [2.612, 3.688, 18.473], [9.945, 6.811, 19.024], [2.422, 3.381, 24.273], [5.011, 3.634, 18.948], [4.319, 2.364, 16.782], [0.95, 6.883, 22.886], [4.46, 8.605, 21.035], [0.948, 10.384, 22.885], [8.647, 6.926, 20.553], [2.418, 10.384, 24.276], [8.964, 8.633, 24.642], [7.682, 9.579, 17.744], [0.877, 3.224, 16.256], [3.714, 1.634, 24.648], [3.679, 3.38, 22.69], [6.247, 5.206, 19.364], [6.198, 6.884, 22.888], [1.277, 5.131, 24.699], [10.335, 8.634, 23.172], [5.09, 5.131, 23.175], [7.778, 4.033, 18.569], [7.235, 6.889, 18.996], [10.07, 8.582, 20.992], [8.92, 10.384, 22.685], [4.906, 5.176, 21.026], [4.836, 1.66, 21.088], [6.524, 8.632, 24.702], [2.439, 1.745, 20.41], [4.87, 10.215, 18.899], [1.271, 1.637, 24.7], [7.655, 1.725, 20.345], [0.528, 8.623, 19.14], [6.823, 3.86, 15.733], [3.717, 5.132, 24.644], [8.964, 1.628, 24.645], [3.506, 1.672, 12.418], [1.274, 1.556, 17.355], [2.751, 4.418, 15.875], [0.399, 8.76, 14.113], [3.321, 4.92, 14.286], [8.229, 4.04, 16.812], [4.939, 4.365, 13.961], [8.925, 9.28, 16.545], [0.78, 6.81, 15.7], [4.825, 5.443, 16.974], [10.426, 3.307, 19.283], [0.03, 8.768, 17.15], [3.285, 10.218, 16.887], [0.247, 5.985, 12.849], [1.029, 9.685, 11.606], [2.51, 1.099, 13.788], [9.385, 2.832, 16.551], [3.957, 3.801, 17.394], [8.406, 7.891, 15.553], [3.086, 10.204, 14.401], [0.087, 9.94, 13.058], [0.716, 4.921, 17.318], [2.384, 4.942, 20.679], [4.647, 6.838, 18.988], [0.729, 0.977, 13.524]]}, "structure_after_r2SCAN": {"cell_angstrom": [10.5, 10.5, 30.0], "elements": "Si O O Si Si Si Si O O Si Si O Si O O O O O O Si O O Si O O O O Si O Si O Si O O O O O O Si O O O Si O Si O Si Si O Si O Si Si O O Si O O O O O O O Si O Si O O O O O O O O O Hf Hf Hf O O O Hf O Hf O Hf O Hf Hf Hf O O O Hf O O Hf Hf O O Hf Hf O O O Hf O O Hf O O Hf O O O O O Hf Hf O O Hf O O Hf O O Hf Hf O O O O O O O O O O O Hf O O O O O O O V V O V Sr O O O Sr O O V O V O O V O O O O", "tags": "0001100000110101011101100110010111110111010011111000110111100100101010101212122222122221221121121121212111221112112121221122122221112112112111221111111111111111111111111", "positions_angstrom": [[0.76, 0.581, 5.991], [4.452, 4.374, 8.157], [8.65, 3.185, 6.88], [0.772, 4.538, 12.956], [9.39, 4.093, 10.68], [4.683, 7.5, 6.691], [5.706, 1.906, 6.084], [0.191, 9.733, 6.698], [2.17, 0.05, 5.339], [8.631, 1.666, 6.291], [6.011, 8.588, 10.002], [4.596, 7.874, 10.47], [9.533, 9.768, 7.841], [2.404, 4.47, 13.002], [4.379, 6.017, 6.078], [6.948, 6.321, 14.316], [1.183, 1.844, 6.917], [10.3, 9.823, 9.263], [8.8, 5.5, 11.245], [7.182, 2.62, 12.084], [5.341, 3.475, 5.819], [5.681, 9.891, 9.077], [7.723, 7.736, 14.179], [3.704, 10.429, 7.594], [3.813, 7.754, 8.047], [2.502, 2.36, 15.09], [3.243, 6.75, 14.172], [9.352, 4.511, 7.484], [2.787, 3.875, 6.18], [6.634, 4.721, 14.325], [4.206, 8.718, 5.7], [4.421, 7.37, 17.314], [9.0, 10.158, 12.446], [5.532, 8.487, 16.939], [7.365, 3.772, 13.22], [7.001, 1.107, 12.676], [7.197, 1.58, 5.541], [6.806, 9.254, 11.247], [3.224, 4.378, 9.266], [8.692, 7.527, 12.907], [8.646, 0.603, 7.534], [0.319, 4.059, 14.416], [1.56, 3.396, 7.128], [2.054, 3.38, 8.673], [3.328, 7.45, 9.53], [2.966, 7.888, 16.966], [9.63, 6.714, 11.916], [4.292, 2.4, 11.122], [2.027, 8.366, 9.725], [7.62, 7.162, 7.839], [9.89, 1.242, 5.298], [4.726, 0.668, 8.624], [7.372, 10.03, 12.542], [3.596, 3.772, 10.686], [8.622, 8.436, 7.836], [0.632, 8.897, 10.288], [6.937, 7.368, 9.348], [4.071, 1.336, 9.909], [0.247, 3.827, 11.571], [9.582, 4.357, 9.08], [0.354, 4.46, 6.849], [10.195, 7.666, 10.748], [4.675, 0.869, 5.364], [4.265, 4.461, 6.533], [8.398, 2.851, 11.02], [3.661, 10.243, 5.969], [2.821, 5.911, 9.604], [8.454, 5.859, 7.255], [6.899, 9.099, 13.797], [5.608, 1.663, 7.701], [5.835, 2.817, 11.239], [6.298, 7.531, 6.952], [1.934, 7.651, 19.651], [6.539, 2.112, 24.735], [7.548, 9.37, 20.417], [5.101, 2.111, 23.209], [6.38, 9.171, 18.658], [10.356, 5.606, 23.205], [6.213, 10.86, 22.922], [8.984, 5.605, 24.673], [3.687, 7.366, 22.73], [10.351, 2.11, 23.206], [8.915, 5.724, 16.394], [5.098, 9.112, 23.215], [3.685, 10.864, 22.727], [7.686, 10.859, 24.307], [8.945, 3.851, 22.722], [3.557, 7.229, 20.675], [7.689, 7.358, 24.308], [7.689, 3.856, 24.305], [2.124, 10.45, 19.393], [9.25, 0.31, 15.394], [3.727, 9.116, 24.687], [0.88, 5.698, 19.311], [7.61, 5.552, 20.894], [8.939, 7.361, 22.723], [3.84, 0.463, 20.518], [8.675, 0.531, 20.674], [1.287, 9.111, 24.734], [10.117, 5.699, 21.035], [2.436, 7.361, 24.312], [8.845, 3.826, 20.552], [6.222, 3.859, 22.914], [10.158, 2.068, 21.139], [9.994, 10.906, 19.154], [3.74, 3.793, 20.554], [0.972, 3.858, 22.914], [6.544, 5.607, 24.735], [0.885, 1.892, 19.327], [2.708, 4.089, 18.45], [10.004, 7.279, 19.036], [2.438, 3.858, 24.308], [5.098, 4.046, 19.006], [4.401, 2.697, 16.854], [0.965, 7.36, 22.921], [4.477, 9.07, 21.091], [0.963, 10.862, 22.921], [8.714, 7.381, 20.576], [2.434, 10.862, 24.311], [8.979, 9.111, 24.678], [7.844, 9.981, 17.59], [1.006, 3.589, 16.3], [3.729, 2.111, 24.684], [3.694, 3.857, 22.726], [6.309, 5.656, 19.402], [6.214, 7.362, 22.924], [1.292, 5.608, 24.734], [10.35, 9.111, 23.207], [5.105, 5.608, 23.21], [7.836, 4.453, 18.619], [7.31, 7.326, 19.022], [10.116, 9.046, 21.022], [8.935, 10.861, 22.72], [4.952, 5.648, 21.056], [4.892, 2.117, 21.115], [6.539, 9.11, 24.737], [2.507, 2.205, 20.45], [4.952, 10.594, 18.904], [1.286, 2.114, 24.736], [7.718, 2.195, 20.376], [0.578, 9.091, 19.166], [6.934, 4.062, 15.772], [3.733, 5.61, 24.679], [8.979, 2.105, 24.68], [3.673, 1.793, 12.469], [1.372, 1.958, 17.428], [2.865, 4.733, 15.843], [0.476, 8.997, 14.058], [3.435, 5.16, 14.244], [8.317, 4.331, 16.873], [5.056, 4.584, 13.979], [9.077, 9.6, 16.416], [1.023, 7.18, 15.69], [4.927, 5.814, 17.026], [10.508, 3.78, 19.341], [0.156, 9.185, 17.136], [3.311, 10.703, 16.922], [0.352, 6.12, 12.814], [1.047, 9.811, 11.557], [2.612, 1.314, 13.825], [9.523, 3.164, 16.671], [4.088, 4.16, 17.448], [8.584, 8.139, 15.502], [3.129, 10.41, 14.463], [0.143, 10.167, 13.004], [0.834, 5.337, 17.318], [2.444, 5.404, 20.647], [4.725, 7.289, 19.002], [0.864, 1.191, 13.427]]}, "run_times": ["melt and quench of 2 cells with the learned potential PET-MAD, 64 runs (169 atoms): 2,301 to 7,429 s each on 4 vCPUs (AMD EPYC, Intel Xeon).", "r²SCAN relaxation, 128 runs (169 atoms): 111 to 795 s each on 16 vCPUs (AMD EPYC, Intel Xeon).", "HSE06 single point, 4 runs (169 atoms): 723 to 1,147 s each on 16 vCPUs (AMD EPYC, Intel Xeon)."]}